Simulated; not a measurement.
{"formula": "CsGdCu2P2", "space_group": "P-3m1", "property": "magnetic ground state among collinear orders", "method": {"name": "r²SCAN", "program": "dft", "known_error": "On compounds whose moments are Gd's in our tests, it told rightly whether a magnet has a net moment or is an antiferromagnet in 74 of 88, and gave a net moment to 14 of the 68 antiferromagnets. Its competing phases and elements may have used any of our builds. Put on one zero, their energies agreed within 0.13 meV per atom in nine of ten, but about one magnetic run in fifty ended in another state."}, "notes": ["The moments are spins alone, and a site's is that within a sphere whose radius is about 0.4 of its atom's shortest bond.", "The polarisation is averaged over about 0.1 eV.", "r²SCAN can choose the wrong magnetic order in a metal."], "caution": "Some of these results are doubtful; see the notes after them.", "values": {"magnetic_order": "ferromagnetic", "kind_of_order_is_decided_in_this_method": false, "net_moment_μB_per_formula_unit": 7.03, "magnetisation_T": 0.62, "site_moments_μB": {"Gd": 7.03, "P": -0.03}, "spin_polarisation_at_fermi_level_percent": 28, "list_of_orders": [{"order": "parallel spins", "energy_meV_per_magnetic_atom": 0}, {"order": "spins opposed in none of the Gd–Gd pairs at 4.03 Å, none at 6.98 Å and all at 9.45 Å", "energy_meV_per_magnetic_atom": 1.0}, {"order": "spins opposed in 2/3 of the Gd–Gd pairs at 4.03 Å, 2/3 at 6.98 Å and none at 9.45 Å", "energy_meV_per_magnetic_atom": 3.4}, {"order": "spins opposed in 2/3 of the Gd–Gd pairs at 4.03 Å, 2/3 at 6.98 Å and all at 9.45 Å", "energy_meV_per_magnetic_atom": 3.6}]}, "structure": {"cell": {"a": 4.029, "c": 9.445}, "sites": [["Cs", "1a", 0, 0, 0], ["Gd", "1b", 0, 0, 0.5], ["Cu", "2d", "1/3", "2/3", 0.2983], ["P", "2d", "1/3", "2/3", 0.6918]], "relaxed_in": "r²SCAN", "starting_structure": "a calculated one from the Alexandria database"}, "ground_state": {"method": "r²SCAN", "program": "dft", "energy_above_hull_meV_per_atom": 0}, "notes_on_the_results": {"notes": ["By their coarse meshes of k-points, the list's energies can be several meV off.", "The magnetic order is undecided, since the lowest states are too close to rank with confidence. One of them has opposed spins and no net moment, and the values are for another.", "This is the lowest state found from five collinear starts. The list's distances and energies, per Gd, are from rougher runs with fewer k-points, on the structure relaxed from parallel spins. With the full k-points, and relaxed only where that promised a gain, the best other state lies 0.2 meV per Gd higher. The list leaves out further states, from +6.4 up."]}}